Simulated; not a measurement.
{"property": "capture of carriers at a defect's level", "host": "β-Ga₂O₃", "formula": "Ga2O3", "space_group": "C2/m", "defect": "C on a site of O next to In on a site of Ga", "symbol": "C_O–In_Ga", "level": "(+3/+2)", "lies_on": "site 1 of O's 3 kinds (3 Ga at a mean 1.91 Å in the crystal) and site 2 of Ga's 2 kinds (6 O at a mean 2.00 Å in the crystal)", "method": "Every value is calculated by DFT, and not measured, in our plane-wave PAW DFT code. Each is under its method's name: the screened hybrid HSE06; DD-r²SCAN, which is r²SCAN with a share of 1/ε∞ = 0.265 of unscreened exact exchange; the middle-range hybrid HISS; or plain r²SCAN, whose gap is too narrow. The cell has 170 sites, on r²SCAN's lattice, with one mean-value k-point and smooth cutoffs centred on 510 eV (HSE06 and HISS) and 540 eV (DD-r²SCAN and r²SCAN). Each charge's start came from a search of many sites, shapes and spins in r²SCAN and HSE06, on an earlier build. HSE06 relaxed those starts. To find two states that a downhill path joins, one charge's structure is then given the other charge and relaxed. Each method relaxed both states at those spins, and followed each along the line through the minima, with closed shells kept unpolarised. Lower electronic states were searched for at both minima's structures, and not at the other points. The points take a looser SCF tolerance than the default, which moved a test's energy by under 0.2 meV. Where the carrier leaves its orbital on the defect, the difference of the two curves is extended as a straight line. Levels have Kumagai and Oba's correction (Phys. Rev. B 89, 195205), and count from that method's own band edges. The ions beyond the cell are added, as a second vibration that a point charge displaces, to the relaxation energies, Huang–Rhys factors, light, barriers and cross-sections. Cross-sections follow Alkauskas, Yan and Van de Walle (Phys. Rev. B 90, 075202), on each method's anharmonic curves. All take HSE06's electron–phonon coupling with the bands within 26 meV of the edge, uncorrected for the cell's charge, and a point charge's Sommerfeld factor at HSE06's harmonic mean mass. That analysis is by our own code. There is no spin–orbit coupling, dispersion term, vibrational entropy or narrowing of the gap by vibrations.", "lab_check": {"result": "This kind missed most of the marks that were set before it was compared with measurements. Only its levels passed. The figures are HSE06's, mostly for Si, Ge and GaN, and no gate oxide or silicon nitride was checked.", "levels": "Passed in HSE06 and DD-r²SCAN, and missed in the other two. 55 of 57 were found, and missed by 0.13 eV on average (10% of the gap), and by up to 0.67. DD-r²SCAN's missed by 0.13, HISS's by 0.18 and r²SCAN's by 0.28. Differences within a host missed by 0.14 eV, which is 90% of their mean size, though those over 0.2 eV had the right sign in 93% of pairs. The only three in oxides (Ga₂O₃ and ZnO) were all about 0.4 eV too shallow (34 to 71% of their depth). HSE06's gaps of GaN and AlN are 8% too narrow, and the other hybrids' 5 to 16% too wide. Oxides' gaps may be further off.", "relaxation_energies": "Missed. 20 were too large by 0.17 eV on average (53% of the measured mean), as an offset and not a factor, and the other hybrids' were larger still. In GaN about 0.07 eV of that comes from how the measured ones are defined. Changes within a host were good to 28%, and those over 0.1 eV had the right sign in 96% of pairs. Ten phonon energies were 37% too low, largely as they leave out the ions beyond the cell.", "light": "Missed. All 16 energies were too low, by 0.45 eV on average (17%; DD-r²SCAN's missed by 12% and HISS's by 11%) and by up to 1.3 in ZnO, though changes over 0.2 eV within a host all had the right sign. Ten widths in GaN were within 11% on average, but their order was unreliable.", "cross_sections": "Missed badly. 30 of 44 got a value. The 16 that release under three times their relaxation energy were off by a median factor of 10, and by up to 10⁵. The other 14 were off by a median factor of about 6,000, and by up to 10¹⁰ or more, nearly all too low, as were all 7 at attractive centres.", "barriers": "Missed. The cross-sections' own had a value for only 11, which missed by 0.02 eV on average, or as much as their size. Of the 16 classical barriers on the curves, 8 were under 0.1 eV, and the rest were 0.12 to 2.3 eV. So a high barrier or a small cross-section here doesn't show that the real capture is slow."}, "known_error": "A random sample, of 69 levels of 25 defects, was repeated in HSE06 in a cell about twice as large, at one k-point. In gaps over 2 eV the levels moved by 0.3% of the gap on average, the relaxation energies by 1.5% of their mean and the barriers by 5% of theirs. In narrower gaps those were 1.3%, 7% and 27%, the last mostly in a few cases. Cross-sections typically moved under twofold, but at worst by over 10⁵ (in Ge). By the later, fuller set of those repeats, about one in nine distances between the minima, and one in seven Huang–Rhys factors, moved by 10% or more. Searching 26 crossings in all coordinates changed their barriers by about 20% of their mean, and lowered 5 by over 0.1 eV. In a small cell, VASP's HSE06 repeated 172 sums of the two relaxation energies to 0.3% of their mean in the wider gaps, and to 0.5% in the narrower. In one more it ended in another electronic state, and was 55% higher. A barrier that rests on an extended curve is rough. Searching 61 defects again, with three times the random moves, found a lower state at 7 of their 183 stable charges (4%).", "definitions": "Q is the mass-weighted distance along the straight line from the higher charge's minimum (x = 0) to the lower's (x = 1). A charge's relaxation energy is its energy at the other's structure above its own minimum. Its phonon energy is from the cell's curvature along Q about that minimum, and its Huang–Rhys factor counts the phonons in its relaxation. A barrier on the curves is the least classical energy at which the two states meet, with the carrier at its band's edge. Tunnelling or a crossing off the line can make a real activation energy far lower, and a repulsive centre's field adds to it. Marcus's is (released − λ)²/4λ, for the mean relaxation energy λ, where the two are within twofold. A capture is inverted if it releases more than the final charge's relaxation energy. Light's energies are vertical ones, between the level and that band's edge. They're given where they lie in the gap and both charges keep the carrier on the defect, and don't show that it glows. A width is at half height, for a Gaussian. It takes one vibration along the line for all those in the cell, and so is narrower than they would give wherever soft and stiff ones both take part. A cross-section is for direct capture by many phonons alone, into one final structure, and is the coefficient over √(3kT/m), with the density-of-states mass. It leaves out capture through excited or hydrogen-like states, other vibrations, Auger capture and light, so a real one can be far larger. The carrier is taken to be in its band, though many oxides trap holes by themselves. A host's atom between the sites, with an empty site beside it, has sometimes just swung aside by about 1 Å, with its bonds whole. A small v is a vacancy.", "notes_with_values_in_HSE06_unless_they_name_another_method": ["In this host HSE06 traps a hole with no defect, about 0.24 eV from its band's edge. So a defect binds one only by as much as its level is deeper than that.", "Some of these results are doubtful; see the notes after them."], "band_gap_eV": {"HSE06": 4.21, "DD-r²SCAN": 5.54, "HISS": 5.39, "r²SCAN": 3.02}, "level_above_valence_band_eV": {"HSE06": 1.58, "DD-r²SCAN": 2.36, "HISS": 2.22, "r²SCAN": 0.76}, "distance_between_the_minima_u½Å": {"HSE06": 3.1, "DD-r²SCAN": 3.12, "HISS": 3.19, "r²SCAN": 2.97}, "longest_move_of_an_atom_Å": {"HSE06": 0.18, "DD-r²SCAN": 0.2, "HISS": 0.2, "r²SCAN": 0.17}, "part_of_each_relaxation_energy_from_ions_beyond_the_cell_eV": 0.3, "states": [{"charge": 3, "net_spin_μB": 1, "structure_in_HSE06": "One C lies between the sites, with 1 O at 1.20 Å and 1 Ga at 2.13 Å. One In lies on a 6-fold site of Ga, with 5 O at 2.03 to 2.16 Å. A 3-fold site of O is empty, 1.01 Å from the C and 2.05 Å from the In. Those two atoms are 2.96 Å apart. Of the host's other atoms, these have drawn apart: Ga–O from 1.94 to 2.55 Å and O–Ga from 1.94 to 3.09 Å.", "relaxation_energy_eV": {"HSE06": 1.3, "DD-r²SCAN": 1.42, "HISS": 1.48, "r²SCAN": 1.13}, "phonon_energy_meV": {"HSE06": 29, "DD-r²SCAN": 30, "HISS": 30, "r²SCAN": 28}, "Huang_Rhys_factor": {"HSE06": 39.0, "DD-r²SCAN": 42.0, "HISS": 44.0, "r²SCAN": 33.0}}, {"charge": 2, "net_spin_μB": 0, "structure_in_HSE06": "One O lies between the sites, with 1 C at 1.27 Å and 2 Ga at 2.00 to 2.47 Å. One C lies 0.90 Å from a 3-fold site of O, with 1 O at 1.27 Å and 2 Ga at 2.00 to 2.11 Å. One In lies on a 6-fold site of Ga, with 5 O at 2.04 to 2.14 Å. A 3-fold site of O is empty, 1.06 Å from the O, 2.24 Å from the C and 4.85 Å from the In.", "relaxation_energy_eV": {"HSE06": 1.46, "DD-r²SCAN": 1.56, "HISS": 1.62, "r²SCAN": 1.32}, "phonon_energy_meV": {"HSE06": 35, "DD-r²SCAN": 37, "HISS": 37, "r²SCAN": 34}, "Huang_Rhys_factor": {"HSE06": 37.0, "DD-r²SCAN": 38.0, "HISS": 39.0, "r²SCAN": 34.0}}], "electron_capture": {"reaction": "C_O–In_Ga(+3) + e⁻ → C_O–In_Ga(+2)", "centre": "attractive", "energy_released_eV": {"HSE06": 2.63, "DD-r²SCAN": 3.19, "HISS": 3.17, "r²SCAN": 2.26}, "barrier_rests_on_an_extended_curve_in": "HSE06", "Marcus's_barrier_eV": {"HSE06": 0.28, "DD-r²SCAN": 0.48, "HISS": 0.42, "r²SCAN": 0.22}, "emitted_light_eV": {"HSE06": 1.17, "DD-r²SCAN": 1.63, "HISS": 1.54, "r²SCAN": 0.94}, "its_width_at_0_K_eV": {"HSE06": 0.56, "DD-r²SCAN": 0.58, "HISS": 0.59, "r²SCAN": 0.54}, "absorbed_light_that_frees_the_carrier_eV": {"HSE06": 3.93, "DD-r²SCAN": 4.6, "HISS": 4.65}, "doubts_on_the_cross_section": "With the coupling at C_O–In_Ga(+3) instead, HSE06 gives 1.6e-16 cm². An attractive centre often captures much faster through its hydrogen-like states.", "direct_multiphonon_cross_section_at_300_K_cm²": {"HSE06": 5.2e-18, "DD-r²SCAN": 3.1e-20, "HISS": 1.4e-19, "r²SCAN": 3.4e-17}, "its_range_among_the_hybrids_in_decades": 2.2, "in_HSE06": {"coupling_eV_per_u½Å": 0.0038, "coupling_taken_at": "C_O–In_Ga(+2)", "Sommerfeld_factor_at_300_K": 23.0, "coefficient_at_300_K_cm³_per_s": 1.2e-10, "cross_section_cm²": {"150 K": 1.6e-18, "450 K": 1.5e-17}, "its_activation_energy_near_300_K_eV": 0.06}}, "hole_capture": {"reaction": "C_O–In_Ga(+2) + h⁺ → C_O–In_Ga(+3)", "centre": "repulsive", "energy_released_eV": {"HSE06": 1.58, "DD-r²SCAN": 2.36, "HISS": 2.22, "r²SCAN": 0.76}, "barrier_on_the_curves_eV": {"HSE06": 0.02, "r²SCAN": 0.04}, "Marcus's_barrier_eV": {"HSE06": 0.01, "DD-r²SCAN": 0.13, "HISS": 0.07, "r²SCAN": 0.05}, "emitted_light_eV": {"HSE06": 0.27, "DD-r²SCAN": 0.94, "HISS": 0.74}, "its_width_at_0_K_eV": {"DD-r²SCAN": 0.56, "HISS": 0.57}, "absorbed_light_that_frees_the_carrier_eV": {"HSE06": 3.03, "DD-r²SCAN": 3.92, "HISS": 3.85, "r²SCAN": 2.08}, "doubts_on_the_cross_section": "A point charge overstates the repulsion of so heavy or weakly screened a carrier.", "direct_multiphonon_cross_section_at_300_K_cm²": {"HSE06": 1.9e-24, "DD-r²SCAN": "under 1e-24", "HISS": "under 1e-24", "r²SCAN": "under 1e-24"}, "in_HSE06": {"coupling_eV_per_u½Å": 0.005, "coupling_taken_at": "C_O–In_Ga(+3)", "Sommerfeld_factor_at_300_K": 2.8e-09, "coefficient_at_300_K_cm³_per_s": 1.1e-17, "cross_section_cm²": {"150 K": "under 1e-24", "450 K": 3e-23}}}, "agreement_between_methods": {"the_level_lies": {"in the gap's lower half": "HSE06, DD-r²SCAN, HISS and r²SCAN"}, "the_lower_barrier_on_the_curves_is": {"the hole's": "HSE06, DD-r²SCAN, HISS and r²SCAN"}, "the_electron's_capture_is": {"inverted": "HSE06, DD-r²SCAN, HISS and r²SCAN"}, "the_hole's_capture_is": {"inverted": "HSE06, DD-r²SCAN and HISS", "not inverted": "r²SCAN"}, "range_of_λ_among_the_hybrids_as_percent_of_its_mean": 12}, "atoms_in_HSE06": {"orbital_that_takes_the_carrier": "By Löwdin's projections at x = 0.5 and one k-point, which can make like atoms differ, it has 43% on C1 (mostly p), 14% on O1 (mostly p), 8% on Ga1 (mostly p) and 7% on Ga2 (mostly p), and 1% on the half of the atoms that is furthest from the defect.", "bonds_and_near_distances_that_change_most_Å_from_+3_to_+2": ["Ga2–C1 2.430 → 2.108", "Ga3–O1 2.173 → 1.998", "Ga1–C1 2.130 → 2.005", "O1–C1 1.197 → 1.270", "O7–Ga2 1.896 → 1.966", "Ga2–O6 1.980 → 2.049"], "columns": "atom | place at x = 0, in Å from the defect's middle | move to x = 1, in Å | moments at x = 0 and 1, in μB | Bader charges likewise", "nearest_atoms": ["C1 | 0.59 0.92 -0.71 | -0.13 0.02 0.11 | 0.43 0.00 | 0.60 0.16", "In1 | -0.50 -1.24 0.98 | 0.00 0.02 0.01 | 0.01 0.00 | 1.97 1.97", "O1 | 1.69 1.35 -0.92 | -0.03 -0.07 0.04 | 0.18 0.00 | -1.26 -1.26", "O2 | -2.46 -1.16 0.47 | 0.00 0.01 0.00 | 0.00 0.00 | -1.32 -1.32", "O3 | -0.04 -2.80 -0.32 | -0.02 0.01 0.00 | 0.00 0.00 | -1.32 -1.32", "O4 | 1.51 -1.07 1.54 | 0.01 -0.04 0.03 | 0.01 0.00 | -1.32 -1.33", "O5 | -0.58 -2.82 2.39 | 0.00 0.00 0.00 | 0.00 0.00 | -1.34 -1.34", "Ga1 | -0.62 0.34 -2.37 | 0.06 0.00 0.14 | 0.10 0.00 | 1.88 1.80", "O6 | -0.63 0.45 2.31 | 0.02 -0.03 0.05 | 0.02 0.00 | -1.32 -1.33", "Ga2 | -0.55 2.03 1.12 | 0.10 -0.08 -0.12 | 0.06 0.00 | 1.99 1.93", "Ga3 | 2.94 1.83 0.79 | -0.09 -0.01 -0.16 | 0.02 0.00 | 1.97 1.97", "O7 | -0.64 3.44 2.39 | 0.02 -0.04 -0.06 | 0.00 0.00 | -1.34 -1.34"]}, "curves_in_HSE06": {"columns": "x | Q in u½Å | the cell's energy in eV above its own minimum, of C_O–In_Ga(+3) | of C_O–In_Ga(+2). Brackets mark a point that the curve leaves out, as one charge's electrons are changing their state there or before it, and a dash one that wasn't obtained.", "points": ["-1.79 | -5.55 | 2.542 | –", "-1.28 | -3.96 | 1.379 | (4.112)", "-0.82 | -2.52 | 0.585 | (3.119)", "-0.38 | -1.18 | 0.132 | 2.042", "0.00 | 0.00 | 0.000 | 1.158", "0.25 | 0.77 | 0.060 | 0.683", "0.50 | 1.55 | 0.243 | 0.318", "0.75 | 2.32 | 0.558 | 0.083", "1.00 | 3.10 | 1.008 | 0.000", "1.33 | 4.11 | 1.813 | 0.160", "1.63 | 5.04 | (2.732) | 0.623", "1.92 | 5.95 | – | 1.426", "2.21 | 6.85 | – | 2.632"]}, "host_crystal": {"primitive_cell_Å": ["0.0000 3.0398 0.0000", "-1.3888 0.0000 5.6410", "6.1283 -1.5199 0.0022"], "supercell_matrix": [[-2, -2, -1], [-4, 1, 0], [1, -1, -2]], "nearest_image_Å": 12.6, "means_over_directions_in_r²SCAN": {"optical_permittivity": 3.78, "static_permittivity": 11.0, "mean_longitudinal_optical_phonon_meV": 80}, "masses_of_one_band_and_valley_in_HSE06": {"electron": {"density_of_states": 0.27, "harmonic_mean": 0.27}, "hole": {"density_of_states": 3.7, "harmonic_mean": 3.6}}}, "notes_on_the_results": {"notes_with_values_in_HSE06_unless_they_name_another_method": ["This C_O–In_Ga(+3) lies 0.63 eV above the lowest that was found at that charge, and so is metastable. The level between the two charges' lowest states is at 2.21 eV from the valence band's edge.", "In C_O–In_Ga(+3), C has left its site.", "In the search for starts this pair at +3 and +2 lay above its separated parts at every Fermi level, so there it isn't bound, and would last only while they can't move."]}, "run_times": ["HSE06 relaxation and search for lower electronic states in our DFT code, 4 runs (170 atoms): 21 to 30 s each on one H100.", "HSE06 in our DFT code: both charges' relaxations, the points of both curves, and the searches for lower electronic states (170 atoms): 199 s on one H100.", "HSE06 relaxation of the perfect supercell, and band edges in the primitive cell, in our DFT code (170 atoms): 19 s on one H200.", "HSE06 electron–phonon couplings with the band edges in our DFT code (170 atoms): 167 s on one H100.", "DD-r²SCAN in our DFT code: both charges' relaxations, the points of both curves, and the searches for lower electronic states (170 atoms): 319 s on one H100.", "DD-r²SCAN relaxation of the perfect supercell, and band edges in the primitive cell, in our DFT code (170 atoms): 17 s on one H200.", "HISS in our DFT code: both charges' relaxations, the points of both curves, and the searches for lower electronic states (170 atoms): 303 s on one H100.", "HISS relaxation of the perfect supercell, and band edges in the primitive cell, in our DFT code (170 atoms): 51 s on one H200.", "r²SCAN in our DFT code: both charges' relaxations, the points of both curves, and the searches for lower electronic states (170 atoms): 1,062 s on 32 vCPUs (Intel Xeon 6975P-C).", "r²SCAN relaxation of the perfect supercell, and band edges in the primitive cell, in our DFT code (170 atoms): 20 s on 32 vCPUs (AMD EPYC)."]}